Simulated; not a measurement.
{"formula": "LaI3", "space_group": "Cmcm", "property": "lattice thermal conductivity", "of": {"temperature_K": 600}, "method": {"name": "the phonons' Boltzmann equation with three-phonon, four-phonon and isotope scattering, and wave-like tunnelling between branches, on forces from r²SCAN+rVV10", "program": "Our DFT code, phono3py 4.13 and FourPhonon 1.3, with our own scripts for the force constants", "known_error": "In our test of r²SCAN+rVV10 near 300 K on 14 crystals of layers or chains, and none of molecules, it was typically a factor of 1.4 from the measured value, and mostly too high."}, "notes": ["The conductivity is a mean over directions, for the perfect lattice as it is at 0 K, whether or not that survives to this temperature.", "The force constants were fitted to the forces in 140 randomly displaced supercells, with Born charges found by perturbation theory in our DFT code with r²SCAN.", "Across weak bonds the value is the least sure: in three layered crystals, other random supercells moved it by 11 to 24%, and the ratio of the best direction to the worst by up to 37%.", "The strongest bonds set the cubic forces' share, which says little of a loosely held atom.", "The carriers' medians are weighted by the heat that each mode carries, and that of the free path needn't be the product of the other two. These medians follow whichever modes still carry the heat, so more scattering can raise them.", "The carriers' speed along a direction is only its part that way, and the figures that name no direction are of the mean.", "Branches are counted from the lowest at each wavevector.", "The phonons' mesh has 1,330 wavevectors, and a listed mode's share of the heat is that of all its equivalent wavevectors together. The modes nearest Γ also stand for the longer waves that the mesh misses, so their shares, and those of the lowest frequencies, depend on the mesh.", "Tunnelling between branches is in the conductivity, and is left out of the shares of the heat and of the medians.", "An element's sites are numbered in the order in which the structure lists them.", "Wavevectors q are in the reciprocal axes of the conventional cell. After ≡ comes the shortest equivalent one.", "The values leave out spin–orbit coupling.", "The remaining notes are on the crystal's structure and ground state.", "The gap of a halide in r²SCAN+rVV10 is typically 25 to 35% too narrow, by our tests.", "With spin–orbit coupling a gap in r²SCAN+rVV10 is usually too narrow, so it needn't be nearer the real one than the gap without."], "caution": "Some of these results are doubtful; see the notes after them.", "values": {"conductivity_W_per_m_K": 0.71, "conductivity_by_axis_W_per_m_K": {"a": 1.0, "b": 0.26, "c": 0.84}, "isotopically_pure_conductivity_W_per_m_K": 0.71, "conductivity_in_100_nm_grains_W_per_m_K": 0.62, "conductivity_by_axis_within_one_100_nm_grain_W_per_m_K": {"a": 0.87, "b": 0.2, "c": 0.77}, "frequency_below_which_heat_is_carried_in_100_nm_grains_cm-1": {"50%": 37, "90%": 100}, "percent_of_heat_by_the_lowest_three_branches_in_100_nm_grains": 58, "lattice_thermal_diffusivity_mm2_per_s": 0.67, "isochoric_heat_capacity_MJ_per_m3_K": 1.06, "heat_carriers": {"median_free_path_nm": 5.9, "median_speed_km_per_s": 1.3, "median_lifetime_ps": 4.4, "percent_of_heat_capacity_that_carries_half_the_heat": 3.0}, "heat_carriers_along_the_best_direction": {"median_speed_km_per_s": 1.2, "median_lifetime_ps": 4.5, "percent_of_heat_capacity_that_carries_half_the_heat": 1.7}, "heat_carriers_along_the_worst_direction": {"median_speed_km_per_s": 0.89, "median_lifetime_ps": 13, "percent_of_heat_capacity_that_carries_half_the_heat": 0.24}, "frequency_below_which_heat_is_carried_cm-1": {"50%": 32, "90%": 93}, "percent_of_heat_by_frequency_cm-1": {"0 to 20": 29, "20 to 40": 32, "40 to 60": 16, "60 to 80": 9, "80 to 100": 5, "100 to 120": 4, "over 120": 5}, "percent_of_heat_by_branch": {"1": 21, "2": 18, "3": 24, "4": 7, "5": 6, "6": 2, "7 to 24": 22}, "modes_that_carry_the_most_heat": [{"branch": 3, "at": "q = (1/19, 0, 0)", "equivalent_wavevectors": 2, "frequency_cm-1": 12, "speed_km_per_s": 3.0, "lifetime_ps": 70, "percent_of_heat": 3.2}, {"branch": 3, "at": "q = (1/19, 1/5, 0)", "equivalent_wavevectors": 4, "frequency_cm-1": 15, "speed_km_per_s": 2.6, "lifetime_ps": 25, "percent_of_heat": 1.8}, {"branch": 3, "at": "q = (0, 1/5, 0)", "equivalent_wavevectors": 2, "frequency_cm-1": 10, "speed_km_per_s": 2.0, "lifetime_ps": 66, "percent_of_heat": 1.7}, {"branch": 3, "at": "q = (1/19, 1/5, 1/7)", "equivalent_wavevectors": 8, "frequency_cm-1": 21, "speed_km_per_s": 2.9, "lifetime_ps": 9.7, "percent_of_heat": 1.5}, {"branch": 1, "at": "q = (1/19, 1/5, 0)", "equivalent_wavevectors": 4, "frequency_cm-1": 8, "speed_km_per_s": 1.3, "lifetime_ps": 79, "percent_of_heat": 1.3}, {"branch": 2, "at": "q = (1/19, 0, 0)", "equivalent_wavevectors": 2, "frequency_cm-1": 8, "speed_km_per_s": 1.9, "lifetime_ps": 61, "percent_of_heat": 1.1}, {"branch": 3, "at": "q = (1/19, 0, 1/7)", "equivalent_wavevectors": 4, "frequency_cm-1": 19, "speed_km_per_s": 3.1, "lifetime_ps": 10, "percent_of_heat": 1.0}, {"branch": 2, "at": "q = (1/19, 1/5, 0)", "equivalent_wavevectors": 4, "frequency_cm-1": 9, "speed_km_per_s": 1.7, "lifetime_ps": 33, "percent_of_heat": 1.0}], "heat_capacity_weighted_anharmonic_linewidth_percent_of_frequency": 5.3, "cubic_forces_at_classical_thermal_displacements_percent_of_harmonic": 26, "four_phonon_percent_of_heat_carrying_phonons_scattering": 13, "tunnelling_percent_of_conductivity": 15}, "structure": {"cell": {"a": 4.43, "b": 14.004, "c": 10.072}, "sites": [["La", "4c", 0, 0.243, 0.25], ["I", "4c", 0, 0.5789, 0.25], ["I", "8f", 0, 0.144, 0.5645]], "relaxed_in": "r²SCAN+rVV10", "starting_structure": "a calculated one from the Materials Project"}, "ground_state": {"method": "r²SCAN+rVV10", "program": "our DFT code", "energy_above_hull_meV_per_atom": 0, "magnetic_order": "none"}, "repeats": [{"of": "the phonons' Boltzmann equation", "report": ["Lattice thermal conductivity at 600 K: 0.71 W/(m K), as a mean over directions. phono3py solved the phonons' Boltzmann equation with three-phonon and isotope scattering, and FourPhonon's rates of four-phonon scattering. The force constants were fitted to the forces of VASP's r²SCAN+rVV10 in 140 randomly displaced supercells, with Born charges found by perturbation theory in our DFT code with r²SCAN. VASP repeated the displaced supercells, on our DFT code's structure, and its restoring forces differ by 0.6%. The whole fit was made again, to its forces alone.", "It is 1.03 along a, 0.26 along b and 0.85 along c. Across weak bonds the value is the least sure: in three layered crystals, other random supercells moved it by 11 to 24%, and the ratio of the best direction to the worst by up to 37%.", "The heat capacity is 1.06 MJ/(m³ K). In displacements as large as classical thermal motion's, the cubic forces are 26% of the harmonic ones. The strongest bonds set that figure, which says little of a loosely held atom. Over all the modes, most of which carry little heat, the phonons' widths are on average 5.2% of their frequencies. Four-phonon collisions make 13% of the scattering of those that carry the heat.", "Half of the heat is carried by phonons below 32 cm⁻¹, and nine tenths below 93, in a spectrum that reaches 161. Half is carried by free paths of over 6.1 nm, in modes that hold 3.0% of the heat capacity. Half is carried by phonons that are faster than 1.3 km/s, and half by those that live longer than 4.5 ps. These medians follow whichever modes still carry the heat, so more scattering can raise them. Those figures are of the mean over directions. In the worst one, half of the heat is carried by modes that hold 0.26% of the heat capacity, and the carriers' velocities have a median component that way of 0.90 km/s, and their lifetimes a median of 13 ps. In the best, those are 1.7%, 1.2 km/s and 4.6 ps.", "It would be 13% higher without four-phonon scattering, the same with one isotope of each element, and 1% lower by relaxation times, which treat every collision as resisting the flow. Tunnelling between modes gives 15% of it, or 0.10 W/(m K), which is left out of the shares of the heat above. Our own correction for the longest sound waves, which phono3py's mesh samples poorly, gives 7% of it. In grains of 100 nm, whose walls scatter every phonon, it is 0.62 W/(m K), or 87% as much. That includes 0.10 W/(m K) of tunnelling, which was calculated again with the walls' scattering added to the modes' widths. Tunnelling isn't calculated again for the mean values without four-phonon scattering and with one isotope of each element, but is held at 0.10 W/(m K).", "At 600 K its phonons are strongly damped. Heat then also shifts their frequencies, which is left out, and can change the value by a third or more.", "Any Born charges are our DFT code's, and the same programs solved the Boltzmann equation for both."], "run_times": {"this_calculation": ["phono3py and FourPhonon, phonon Boltzmann transport with three-phonon scattering and randomly sampled four-phonon processes, after a fit of force constants to given forces (8 atoms, 1,330 three-phonon q-points): 5.7 min on 16 vCPUs (AMD EPYC)."]}}], "notes_on_the_results": {"notes": ["The conductivity would be 13% higher without four-phonon scattering, and 1% lower in the relaxation-time approximation.", "Our own correction for the longest sound waves, which phono3py's mesh samples poorly, gives 7% of the conductivity.", "The grains' walls are taken to scatter every phonon. The conductivity in grains includes 0.10 W/(m K) of tunnelling, which was calculated again with the walls' scattering added to the modes' widths. The values by axis within one grain include tunnelling.", "Tunnelling isn't calculated again for the mean values without four-phonon scattering and with one isotope of each element, but is held at 0.10 W/(m K).", "By the fitted force constants, the lowest optical mode at Γ is 45 cm⁻¹, moving the atoms mostly along b, with 58% of its kinetic energy on I (41% on I1 and 17% on I2) and 42% on La; and the lowest mode of the waves that double the cell, at the zone-boundary point q = (1, 0, 0) ≡ (0, 1, 0), is 17 cm⁻¹, moving the atoms mostly along c, with 71% of its kinetic energy on I (45% on I2 and 25% on I1) and 29% on La. Under 40 cm⁻¹ the fit can be off by tens of cm⁻¹, and can hide a weak instability. A mode can be low because its atoms are heavy, so these shares needn't show which atom is held most loosely.", "At 600 K its phonons are strongly damped. Heat then also shifts their frequencies, which is left out, and can change the value by a third or more.", "A separate calculation of its harmonic spectrum, by frozen waves, found no imaginary mode at its own wavevectors."]}, "run_times": {"this_property": ["Our DFT code, r²SCAN+rVV10 single point, 44 runs: from 10 s (40 atoms, 3 k-points) to 17 s (40 atoms, 6 k-points) on 16 vCPUs (AMD EPYC), summing to 9.7 min.", "Our DFT code, r²SCAN+rVV10 single point, 100 runs: from 14 s (24 atoms, 3 k-points) to 37 s (24 atoms, 2×2×2 k-mesh) on 4 vCPUs, summing to 42 min.", "Our DFT code, r²SCAN DFPT permittivity and Born charges with their ground state (8 atoms, 48 k-points, further k-points of its own for the field's response): 17 s on 16 vCPUs (AMD EPYC).", "phono3py and FourPhonon, phonon Boltzmann transport with three-phonon scattering and randomly sampled four-phonon processes, after a fit of force constants to given forces (8 atoms, 1,330 three-phonon q-points): 4.0 min on 16 vCPUs (AMD EPYC)."]}}